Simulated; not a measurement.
{"formula": "MgAl5", "space_group": "P1", "property": "plasma frequency and Fermi velocity", "method": {"name": "r²SCAN", "program": "The DFT code and BoltzTraP2 26.3.1", "known_error": "In our tests on 28 metals, its plasma frequencies missed the measured ones by 13% in the median and were mostly too high, most of all in the magnets Fe and FeSn, at 1.7 and 2.6 times the measured."}, "notes": ["BoltzTraP2 interpolated the bands from 9362 irreducible k-points. The sums over the Fermi surface are at 300 K, without spin–orbit coupling. The plasma frequency is Drude's, unscreened. All electrons are taken to have one mean free path λ, which isn't calculated. Correlations that make electrons heavier are left out."], "structure": {"cell": {"a": 2.88, "b": 5.514, "c": 6.827, "alpha": 104.85, "beta": 91.24, "gamma": 103.57}, "sites": [["Mg", "1a", 0, 0, 0], ["Al", "1a", 0.2811, 0.5518, 0.0589], ["Al", "1a", 0.3349, 0.6706, 0.6613], ["Al", "1a", 0.6115, 0.2322, 0.7188], ["Al", "1a", 0.6721, 0.3445, 0.3428], ["Al", "1a", 0.9407, 0.8965, 0.3935]], "relaxed_in": "r²SCAN", "starting_structure": "a calculated one from the Alexandria database"}, "values": {"plasma_frequency_eV": 10.02, "rms_fermi_velocity_1e5_m_per_s": 13.0, "resistivity_times_mean_free_path_1e-16_ohm_m2": 6.64, "lowest_plasma_frequency_eV": 9.7, "highest_plasma_frequency_eV": 10.44, "resistivity_times_mean_free_path_along_best_axis_1e-16_ohm_m2": 6.16, "resistivity_times_mean_free_path_along_worst_axis_1e-16_ohm_m2": 7.0}, "ground_state": {"method": "r²SCAN", "program": "dft", "energy_above_hull_meV_per_atom": 62, "magnetic_order": "none"}, "notes_on_the_results": {"notes": ["The plasma frequency is 10.44 eV at 13° from [110], 9.89 at 23° from [1−1−1] and 9.70 at 15° from [101], with a root mean square of 10.02. On their own k-mesh, these sums have 0.39 states per eV and atom at the Fermi level.", "The resistivity times λ is 6.16 × 10⁻¹⁶ Ω m² at 15° from [110], 6.84 at 18° from [1−1−1] and 7.00 at 17° from [101], with a harmonic mean of 6.64."]}, "run_times": {"this_property": ["r²SCAN single point with band energies, 11 runs (6 atoms, 490 k-points): from 9 s (bands at 320 k-points) to 23 s (bands at 2,341 k-points) on 16 vCPUs, summing to 2.8 min.", "BoltzTraP2, band interpolation and Boltzmann transport, 2 runs (6 atoms, 6 bands): 11 s (418 irreducible k-points) and 13 s (1,142 irreducible k-points) on 4 vCPUs (AMD EPYC).", "BoltzTraP2, band interpolation and Boltzmann transport, 2 runs (6 atoms, 6 bands): 49 s (3,266 irreducible k-points) and 3.2 min (9,362 irreducible k-points) on 32 vCPUs (AMD EPYC).", "Together these used 2.9 vCPU-hours."]}}